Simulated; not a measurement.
{"step": "Ni(cyclo[CCHCHCHCH])(CH2CHCH2)* → Ni(CH2CHCH2)* + cyclo[CCHCHCHCH]*", "face": "NiSi(111)", "about": "Part of a network of reactions for the thermal atomic layer deposition of NiSi on itself. The slab was cut from the crystal at rev-vdW-DF2's lattice (a = 5.156, b = 3.364, c = 5.600 Å), and is 8.2 Å thick, with its lowest 57% of atoms held and Ni and Si outermost. In rev-vdW-DF2 it had the lowest surface energy, by only 1 to 3%, of 39 endings of 9 low-index faces that aren't polar, each in its smallest cell, at chemical potentials midway between those of the film's equilibria with its two neighbouring solids. In rev-vdW-DF2's tests of this slab with Cl, CO and an adatom, a finer k-mesh than the energies' moved an energy of adsorption by up to 0.01 eV (0.8%), a wider cell (where the site was the same) by 0.009 eV (0.7%), and more held layers by 0.03 eV (2.3%), where the percentages are of those energies' mean size.", "method": "Plane-wave PAW DFT in our DFT code. rev-vdW-DF2 made the structures and vibrations, from starts that learned potentials proposed, and r²SCAN+rVV10, optB88-vdW and RPBE are single points on those structures. optB88-vdW is close kin to rev-vdW-DF2, so their agreement shows little, and RPBE has no dispersion, so it binds large fragments too weakly. A star marks what is adsorbed. Each fragment is alone in its cell on a clean face, where a film that grows is crowded and rough. Energies are electronic, with no zero-point energy unless they say so. The slab is Ni42Si48, with its lowest 51 atoms held, in a cell of 1.16 nm² by 25 Å, with a dipole correction. Its k-mesh is 2×2 shifted for structures and 3×3 shifted for energies, which are extrapolated from a Gaussian smearing of 0.2 eV. Each energy had a search for lower electronic states. rev-vdW-DF2's also tested for a magnet, and the other methods have spin only where it found one. Wavenumbers are with the slab held still, so by the reduced mass the stretch of a bond to one of its atoms is too low, by up to about half where that atom is much the lighter. Reactants and products are each at their lowest found, and apart, from runs that aren't among those timed here. Atoms count as bonded within 1.22 times the sum of their covalent radii plus 0.1 Å, and hollows of different stacking aren't told apart.", "search": "The learned potential PET-MAD began 32 scans, and refined the lowest. Another learned potential climbed from 32 copies of the lowest tops. A second search began from a low pose of Ni(cyclo[CCHCHCHCH])(CH2CHCH2)* that DFT had relaxed, and DFT also tried pulling that apart. DFT tried 2 of the lowest paths, and a lower one may exist. Moves between sites and conformers are taken to be faster than the step. One calculator jumped between all these structures, which is the likely cause of any warning on its trajectory's energy.", "known_errors": ["Against 15 barriers of small molecules on Ru, Rh, Ir and NiAl, derived from measurements (three are those of functionals that match molecular beams, one of them RPBE), the mean absolute error was 0.41 eV (46% of the mean size) in rev-vdW-DF2, 0.50 (55%) in r²SCAN+rVV10, 0.35 (39%) in optB88-vdW and 0.16 (18%) in RPBE. On average rev-vdW-DF2 put the 7 from the gas 0.56 eV (77%) too low, the 5 splittings on the surface 0.29 eV (31%) too low and the 3 recombinations 0.28 eV (22%) too high. In rev-vdW-DF2, 29 differences between them of over 0.2 eV (0.87 on average) were 58% off, and 86% had the right sign. So rev-vdW-DF2 missed our pass mark (0.2 eV and 25%, with differences under 50% off and 85% right in sign). RPBE met it. Trends between faces are barely tested. No measured case had a halogen, a precursor or a large ligand, or was on Mo or a silicide.", "In all 26 whole reactions that were checked against tabulated enthalpies (of metal halides, carbonyls and RuO₄), all four methods put the way from the gaseous precursor to the film too far uphill, by a mean 1.6 to 1.9 eV a molecule (47% to 57% of the mean size). Their spread doesn't show this error, and how it's shared among the steps is unknown.", "A random 162 steps were searched again on PET-MAD alone, about three times as hard and from another seed. In rev-vdW-DF2 its top was over 0.1 eV lower (about 14% of a typical barrier) in 24, and that much higher in 11. Only 10 of the lower ones were converged saddles that lead to the products, and those were at most 0.5 eV lower.", "As a test of the program alone, VASP made r²SCAN+rVV10 single points on the same structures for 1099 steps of smaller fragments without spin. Its barriers differed from our DFT code's by a mean 0.004 eV (0.6% of their mean size), and by at most 0.03."], "outcome": "The top is a saddle that was converged on DFT's forces, with a negative curvature along its mode. DFT relaxations from its two sides gave the structures before and after it. Those could stop at 0.05 eV/Å, so either may be a shelf and no true minimum. It's the highest point of a path of several stages, not all of which DFT followed. The reactants are still whole on both sides of this saddle, so it only changes how they're bound. A further search went on from there towards the products, and its top lies 0.40 eV lower in rev-vdW-DF2.", "top_above_the_reactants_eV": {"rev-vdW-DF2": 0.44, "r²SCAN+rVV10": 0.44, "optB88-vdW": 0.49, "RPBE": 0.52, "range": "0.08 eV, 17% of their mean size (0.05 eV without RPBE)"}, "reaction_energy_eV": {"rev-vdW-DF2": -0.64, "r²SCAN+rVV10": -0.8, "optB88-vdW": -0.56, "RPBE": -0.53, "range": "0.27 eV, 43% of their mean size (0.24 eV without RPBE)", "signs": "agree"}, "rates": {"about": "By transition-state theory, at kT/h over the highest in free energy of the top and the two sides, with no tunnelling, diffusion or count of equivalent paths. Where two fragments meet, a constant is per site, and is to be multiplied by both coverages. The adsorbate's atoms vibrate harmonically on a rigid slab, with imaginary modes and those under 50 cm⁻¹ raised to that, which understates the entropy of what is loosely bound.", "°C": [200, 300, 400], "forward": {"rev-vdW-DF2_zero_point_change_to_the_top_eV": -0.01, "rev-vdW-DF2_prefactor_over_the_top_at_300_°C_per_s": "1.2e+12", "log10_rate_constant_per_s": {"rev-vdW-DF2": [7.4, 8.2, 8.8], "r²SCAN+rVV10": [7.4, 8.3, 8.8], "optB88-vdW": [7.0, 7.9, 8.5], "RPBE": [6.6, 7.5, 8.2], "range": [0.8, 0.8, 0.6], "range_without_RPBE": [0.4, 0.4, 0.3]}}, "backward": {"rev-vdW-DF2_zero_point_change_to_the_top_eV": -0.02, "rev-vdW-DF2_prefactor_over_the_top_at_300_°C_per_s": "1.0e+13", "log10_rate_constant_per_s": {"rev-vdW-DF2": [1.6, 3.6, 5.0], "r²SCAN+rVV10": [0.0, 2.3, 3.9], "optB88-vdW": [2.1, 4.0, 5.4], "RPBE": [2.0, 3.9, 5.3], "range": [2.1, 1.7, 1.5], "range_without_RPBE": [2.1, 1.7, 1.5]}}}, "in_rev-vdW-DF2": {"apart": {"Ni(cyclo[CCHCHCHCH])(CH2CHCH2)*": "Ni to 2 Ni and 3 Si; C to 1 Si (×2)", "Ni(CH2CHCH2)*": "Ni to 1 Ni and 3 Si; C to 1 Si", "cyclo[CCHCHCHCH]*": "C to 1 Ni and 1 Si; C to 1 Si"}, "along_the_path": {"before": {"eV_against_the_top_on_the_structures_mesh": -0.06, "parting_Ni1–C10_Å": 2.02, "bonded": "Ni to 1 Ni and 3 Si; C to 1 Si (×2)"}, "top": {"eV_against_the_top_on_the_structures_mesh": 0.0, "parting_Ni1–C10_Å": 2.06, "bonded": "Ni to 1 Ni and 3 Si; C to 1 Si (×2)"}, "after": {"eV_against_the_top_on_the_structures_mesh": -0.4, "parting_Ni1–C10_Å": 2.35, "bonded": "Ni to 1 Ni and 3 Si; C to 1 Si (×3)"}}, "at_the_top": {"bonds_to_the_slab_Å": {"Ni1–Si(s)": [2.3, 2.3, 2.37], "Ni1–Ni(s)": [2.58], "C2–Si(s)": [1.94], "C10–Si(s)": [1.9]}, "own_bonds_Å": {"C2–C5": 1.5, "Ni1–C7": 2.13, "C5–C7": 1.38, "Ni1–C10": 2.06, "C10–C11": 1.48, "C11–C13": 1.39, "C13–C15": 1.43, "C10–C17": 1.44, "C15–C17": 1.39}, "bader_charge_e": -1.53, "bader_charges_e": {"Ni1": -0.01, "C2": -0.59, "C5": -0.07, "C7": -0.12, "C10": -0.77, "C11": -0.12, "C13": -0.04, "C15": -0.04, "C17": -0.05}, "work_function_eV": {"clean": 4.92, "with_it": 4.38}, "d_band_centre_of_the_bonded_atoms_when_clean_eV": -1.9, "largest_move_of_a_slab_atom_Å": 0.21, "wavenumbers_cm-1": "32i 60 77 109 132 135 158 164 184 233 265 267 302 335 392 529 567 607 679 706 717 730 803 828 836 877 885 890 946 990 997 1030 1051 1082 1108 1142 1162 1253 1263 1313 1366 1390 1395 1448 1510 2928 2981 3024 3032 3047 3101 3116 3118 3129", "structure_Å": "Ni1 0.00 0.00 1.00; C2 -3.16 -0.49 1.97; H3 -3.53 0.51 2.24; H4 -3.82 -1.25 2.44; C5 -1.75 -0.69 2.44; H6 -1.44 -1.73 2.58; C7 -0.91 0.30 2.90; H8 -0.05 0.05 3.53; H9 -1.25 1.34 2.92; C10 1.94 0.08 1.70; C11 2.24 1.43 2.22; H12 1.84 2.36 1.81; C13 2.78 1.29 3.49; H14 3.06 2.11 4.15; C15 2.86 -0.10 3.80; H16 3.27 -0.51 4.73; C17 2.36 -0.83 2.74; H18 2.33 -1.92 2.65; Si(s) -0.98 -1.35 -0.58; Ni(s) -1.77 0.97 -0.60; Si(s) 0.31 1.80 -0.40; Si(s) 2.04 -0.37 -0.14; Si(s) -3.27 -0.64 0.05"}}, "run_times": ["a search for a fragment's poses with the learned potential PET-MAD (108 atoms): 1,146 s on 16 vCPUs (AMD EPYC).", "a search for a step's saddles with the learned potential PET-MAD, 3 runs (108 atoms): 1,757 to 2,736 s each on 16 vCPUs (AMD EPYC).", "rev-vdW-DF2 search for a saddle and its ends in our DFT code, with the learned potential PET-MAD choosing the steps, 4 runs (108 atoms): 664 to 3,557 s each on 16 vCPUs (AMD EPYC, Intel Xeon).", "rev-vdW-DF2 relaxation of a slab in our DFT code (90 atoms): 40 s on 16 vCPUs (AMD EPYC).", "rev-vdW-DF2 single point on a slab in our DFT code, with a search for lower electronic states, 3 runs (90 to 108 atoms): 27 to 316 s each on 16 vCPUs (AMD EPYC).", "r²SCAN+rVV10 single point on a slab in our DFT code, with a search for lower electronic states, 2 runs (90 to 108 atoms): 126 to 205 s each on 16 vCPUs (AMD EPYC).", "optB88-vdW single point on a slab in our DFT code, with a search for lower electronic states, 2 runs (90 to 108 atoms): 44 to 86 s each on 16 vCPUs (AMD EPYC).", "RPBE single point on a slab in our DFT code, with a search for lower electronic states, 2 runs (90 to 108 atoms): 29 to 55 s each on 16 vCPUs (AMD EPYC).", "searches for saddles and their ends with a learned potential, and not DFT (108 atoms): 28 s on one shared H100.", "rev-vdW-DF2 force constants of an adsorbate by finite differences in our DFT code, 3 runs (108 atoms): 697 to 801 s each on 16 vCPUs (AMD EPYC)."]}